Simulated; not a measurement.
{"formula": "Ba2SrBN3", "space_group": "P4/mmm", "property": "lattice thermal conductivity", "of": {"temperature_K": 300}, "method": {"name": "harmonic phonons by finite displacements in r²SCAN", "program": "Our DFT code for the forces and phonopy 4.13 for the interpolation, with our own scripts for the force constants and sums", "known_error": "In our tests of r²SCAN, 11 of 136 crystals with a measured structure had an imaginary mode, and in 7 crystals whose lowest mode was at 20i to 73i cm⁻¹, VASP's lay within 9 cm⁻¹ of it."}, "notes": ["The remaining notes are on the crystal's structure and ground state.", "The gap in r²SCAN is typically 20 to 30% too narrow, by our tests."], "caution": "Some of these results are doubtful; see the notes after them.", "structure": {"cell": {"a": 4.027, "c": 8.561}, "sites": [["Ba", "2g", 0, 0, 0.2906], ["Sr", "1c", 0.5, 0.5, 0], ["B", "1d", 0.5, 0.5, 0.5], ["N", "1a", 0, 0, 0], ["N", "2h", 0.5, 0.5, 0.342]], "relaxed_in": "r²SCAN", "starting_structure": "a calculated one, made by putting other elements into a structure from the Materials Project or the Crystallography Open Database and relaxing it with the learned potential PET-OMat"}, "values": {"conductivity_W_per_m_K": null}, "ground_state": {"method": "r²SCAN", "program": "our DFT code", "energy_above_hull_meV_per_atom": 11, "magnetic_order": "none"}, "notes_on_the_results": {"notes": ["No conductivity was calculated, since the Boltzmann equation needs every phonon to be real.", "There are imaginary modes at 5 of the 10 wavevectors that were calculated. The lowest calculated mode is 126i cm⁻¹ at Z. It has 92% of its kinetic energy on N, and moves the atoms mostly perpendicular to c. N moves furthest. So the crystal would distort at 0 K, unless zero-point motion prevents it. Heat can make such a structure stable, which harmonic phonons can't show."]}, "run_times": {"this_property": ["Our DFT code, r²SCAN single point, 11 runs (7 atoms, 256 k-points): 11 to 28 s each on 4 vCPUs (AMD EPYC), summing to 4.6 min.", "Our DFT code, r²SCAN single point, 38 runs: from 11 s (14 atoms, 128 k-points) to 33 s (28 atoms, 64 k-points) on 16 vCPUs (AMD EPYC), summing to 14 min.", "Our DFT code, r²SCAN DFPT permittivity and Born charges with their ground state (7 atoms, 192 k-points, further k-points of its own for the field's response): 17 s on 16 vCPUs (AMD EPYC).", "phonopy, phonon spectrum and thermal properties from given force constants (7 atoms): 2 s on 4 vCPUs (AMD EPYC).", "phonopy, phonon density of states from given force constants (7 atoms): 2 s on 4 vCPUs (AMD EPYC).", "Together these used 4.0 vCPU-hours."]}}